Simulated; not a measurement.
{"material": "amorphous Hf₅₂Al₄₈ oxide", "nominal_atomic_percent": {"Al": 17.39, "Hf": 18.84, "O": 63.77}, "how_its_cells_were_made": "The learned potential PET-MAD-S 1.6 cooled 6 melts of about 101 atoms (starting temperature 4100 to 4400 K) at 90 to 97 K/ps, with its pressure corrected to DFT's, to 45% of their starting temperature, and then to 300 K in a few ps. VASP, in r²SCAN+rVV10 without spin, then relaxed each glass's atoms and volume at 0 K. Springs kept the hot anions from pairing. So fast a quench leaves more disorder than a real glass has, and the composition may really crystallise or unmix.", "cell": "Number 1 of 6. One cell's values scatter about the glass's.", "atoms_in_the_cell": {"Al": 18, "Hf": 19, "O": 65}, "structure": {"method": "A learned potential's quench, last relaxed in r²SCAN+rVV10 by our DFT code.", "cubic_cell_side_angstrom": 10.445, "positions_angstrom": {"Al": [[5.48, 3.61, 4.41], [5.12, 1.14, 2.68], [0.2, 6.16, 4.38], [5.67, 8.83, 7.34], [2.37, 7.6, 3.05], [1.31, 4.75, 7.09], [7.74, 8.38, 5.67], [6.99, 6.22, 3.44], [7.23, 2.52, 8.86], [8.98, 4.17, 2.36], [7.99, 1.39, 0.66], [9.38, 3.79, 9.52], [0.1, 9.86, 1.59], [4.48, 3.96, 8.25], [2.63, 6.97, 7.92], [2.51, 4.41, 3.45], [4.66, 9.07, 4.69], [0.13, 3.13, 5.13]], "Hf": [[1.49, 2.3, 8.51], [0.21, 9.69, 4.56], [8.04, 8.87, 10.0], [2.65, 4.72, 0.15], [4.5, 6.22, 5.62], [5.77, 4.15, 1.1], [4.94, 7.22, 0.73], [5.16, 0.23, 10.08], [10.03, 7.66, 7.47], [2.79, 1.71, 5.36], [2.15, 1.61, 1.84], [5.87, 1.31, 6.53], [7.2, 9.12, 2.54], [2.0, 8.43, 10.4], [2.95, 9.93, 7.52], [9.18, 0.5, 7.3], [9.81, 6.58, 0.91], [8.38, 1.6, 3.69], [7.11, 6.08, 8.44]], "O": [[4.16, 1.13, 1.11], [3.43, 1.22, 3.46], [7.32, 4.89, 2.29], [3.47, 9.63, 9.59], [4.28, 10.43, 5.75], [7.72, 1.85, 7.27], [0.84, 8.58, 2.91], [8.17, 7.03, 6.82], [1.6, 2.95, 4.04], [6.63, 2.6, 0.15], [1.72, 2.64, 10.44], [1.58, 8.52, 8.23], [5.46, 9.89, 3.41], [0.01, 8.47, 0.35], [6.7, 2.09, 4.72], [5.88, 7.3, 2.54], [4.45, 3.94, 10.0], [6.47, 8.06, 8.72], [9.54, 4.59, 0.61], [2.77, 5.83, 6.51], [1.77, 10.32, 5.66], [3.95, 8.08, 7.22], [0.15, 3.83, 8.31], [5.81, 7.97, 5.66], [9.79, 1.39, 5.4], [8.89, 6.85, 9.36], [3.36, 6.79, 9.58], [0.35, 7.61, 5.37], [0.47, 0.69, 2.89], [5.34, 5.37, 7.46], [5.1, 10.37, 8.02], [6.27, 5.91, 10.32], [9.67, 5.84, 2.89], [7.85, 7.67, 4.05], [8.77, 2.45, 1.88], [3.95, 4.72, 4.36], [1.75, 6.0, 3.48], [1.44, 2.94, 6.43], [8.93, 2.09, 9.63], [6.26, 5.24, 4.75], [6.87, 0.83, 2.14], [2.69, 4.17, 8.37], [4.53, 2.71, 5.71], [7.16, 0.36, 9.64], [5.56, 2.56, 8.14], [8.84, 10.24, 1.03], [3.21, 8.09, 1.58], [9.23, 9.28, 8.5], [1.34, 6.3, 0.57], [5.32, 3.0, 2.74], [1.59, 10.37, 0.75], [8.67, 10.02, 3.73], [0.21, 4.9, 5.61], [0.9, 6.25, 8.0], [8.17, 7.76, 1.31], [3.1, 1.47, 7.59], [3.53, 7.79, 4.38], [9.24, 3.45, 4.0], [0.57, 0.66, 8.01], [9.36, 9.29, 6.1], [2.54, 3.69, 1.89], [4.16, 5.5, 1.47], [7.85, 4.24, 8.7], [5.97, 9.1, 0.66], [7.02, 9.87, 6.48]]}}, "density": {"method": "The volume that VASP's r²SCAN+rVV10 gave after the learned potential's quench.", "known_error": "It was 4% from the measured density (root mean square) in 45 oxide glasses and dense films.", "g_per_cm3": 7.17}, "thermal_conductivity": {"method": "Calculated by the harmonic theory of Allen and Feldman, in r²SCAN+rVV10 without spin, by our plane-wave PAW DFT code. That relaxed the cell's atoms again at its volume, to 0.003 eV/Å, and found its force constants by perturbation theory, at 500 eV and Γ. They were interpolated to 4×4×4 wavevectors, with the long-ranged forces of the Born charges. A mode's diffusivity sums its couplings to the others by the heat flux, and we gave that sum's delta function a Gaussian's standard deviation of 1.3 meV, which is four spacings of the lower half of the modes. The modes have Bose–Einstein statistics, and the structure is frozen at every temperature. Anharmonicity, the long free paths of sound waves, any electrons' heat and a film's interfaces are left out.", "known_error": "It usually reads low, and it failed its check on films. For about 55 bulk oxide glasses at room temperature, it gave a median 0.8 of the measured value, and 0.65 to 1.1 for eight in ten. About a quarter of those were measured as diffusivities, which we multiplied by our own heat capacities. For 19 oxide and nitride films the median was 0.8 too, but that range was 0.5 to 1.6, and it predicted the changes between one laboratory's films no better than assuming none. In–Zn and In–Ga–Zn oxides read 0.45 to 0.75, and no oxide of Hf or Zr could be checked. Other temperatures are nearly unchecked, and the cold values can be much lower still, as Si₃N₄'s was at 100 K.", "at_300_k_w_per_m_k": 0.933, "along_x_y_and_z_at_300_k_w_per_m_k": [0.893, 0.95, 0.957], "by_temperature_w_per_m_k": {"100 K": 0.367, "150 K": 0.56, "200 K": 0.72, "250 K": 0.842, "300 K": 0.933, "400 K": 1.05, "500 K": 1.12, "600 K": 1.16}}, "dielectric_response": {"method": "Perturbation theory in r²SCAN+rVV10 by our DFT code, on a shifted 2×2×2 mesh, with the ions' part from the harmonic modes at Γ. One soft mode can dominate that part in a cell.", "known_error": "These weren't themselves checked against measurements. In 356 oxide cells both constants were a median 2% above those of a method in VASP, whose static constant erred by about 25% against measured oxides. That one was 1.6 to 1.8 times too high for five of nine films with much La or Zr, and only 0.4 to 0.6 of the four highest measured constants, those of Nb₂O₅, SrTa₂O₆, LaLuO₃ and a bismuth borate.", "electronic_dielectric_constant": 3.8, "static_dielectric_constant": 14.5, "mean_born_charges_e": {"Al": 2.96, "Hf": 4.82, "O": -2.23}}, "run_times": ["r²SCAN+rVV10 relaxation, perturbation theory with a field and Allen–Feldman sums in our DFT code (102 atoms): 692 s on 16 vCPUs (AMD EPYC)."]}